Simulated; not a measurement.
{"formula": "Ga4Sn", "space_group": "I4/mmm", "property": "relaxed structure and formation energy", "method": {"name": "r²SCAN", "program": "dft", "known_error": "On alloys and other crystals with few anions or none in our tests, it missed measured formation enthalpies by 0.05 eV per atom and volumes by 1.5% on average. Its competing phases and elements may have used any of our builds. Put on one zero, their energies agreed within 0.13 meV per atom in nine of ten, but about one magnetic run in fifty ended in another state."}, "notes": ["A learned potential took the relaxation's first steps, and DFT finished it. No distortion of lower symmetry was looked for, except any that an order of spins or orbitals brings, so the crystal may be unstable against one.", "The values with spin–orbit coupling rest on a further run, with no atom moved. All the others leave it out.", "The hull is built from a list of measured and predicted phases of these elements, in the same method. Most of those were relaxed by a learned potential and then loosely by DFT, which in a few left the potential's cell as it was.", "The states at the Fermi level are averaged over about 0.1 eV.", "A label such as Ga1 counts that element's sites, in the structure's order.", "The formation energy is relative to α-Ga and grey Sn.", "Our list of phases has no other structure of this formula, so none was compared.", "r²SCAN puts grey tin, the reference for Sn, about 0.1 eV per atom too far below white tin, the metal (against the real difference in Mehl et al., arXiv:2010.07168). So a metal's formation energy can be about 0.1 eV too high for each Sn atom, as our fit to measured intermetallics also finds, with a wide scatter. That changes its energy above the hull only where elemental Sn is a competing phase."], "structure": {"cell": {"a": 4.289, "c": 11.085}, "sites": [["Ga", "4d", 0, 0.5, 0.25], ["Ga", "4e", 0, 0, 0.3893], ["Sn", "2a", 0, 0, 0]], "relaxed_in": "r²SCAN", "before_relaxation": {"source": "a calculated one from the Alexandria database", "space_group": "I4/mmm", "cell": {"a": 4.292, "c": 11.444}, "sites": [["Ga", "4d", 0, 0.5, 0.25], ["Ga", "4e", 0, 0, 0.3911], ["Sn", "2a", 0, 0, 0]]}}, "values": {"formation_energy_eV_per_atom": 0.133, "energy_above_hull_meV_per_atom": 133, "cohesive_energy_eV_per_atom": 2.79, "band_gap_eV": 0.0, "states_at_fermi_level_per_eV_per_atom": 0.36, "unenhanced_sommerfeld_coefficient_mJ_per_K2_per_mol_of_atoms": 0.86, "density_g_per_cm3": 6.48, "volume_Å3_per_atom": 20.39, "magnetic_order": "none", "formation_energy_with_spin_orbit_eV_per_atom": 0.135, "band_gap_with_spin_orbit_eV": 0.0, "states_at_fermi_level_with_spin_orbit_per_eV_per_atom": 0.37, "dimensions_of_bonding": 3, "is_polar": false, "nearest_neighbours_Å": {"Ga–Ga": 2.45, "Ga–Sn": 3.27}, "neighbours": {"Ga1": "8 Ga (4 at 2.64 and 4 at 3.03 Å) and 4 Sn at 3.50 Å [distorted cuboctahedron]", "Ga2": "5 Ga (1 at 2.45 and 4 at 2.64 Å) and 4 Sn at 3.27 Å", "Sn": "16 Ga (8 at 3.27 and 8 at 3.50 Å)"}, "lowest_mixture_of_other_formulas": [{"formula": "Ga", "share_of_atoms": 0.8}, {"formula": "Sn", "share_of_atoms": 0.2}], "energy_above_that_mixture_meV_per_atom": 133}, "notes_on_the_results": {"notes": ["No lower state came from starting with parallel or opposed spins."]}, "run_times": {"relaxation_and_ground_state": ["The learned potential PET-MAD, first guess at the structure, which DFT may not use (5 atoms): 11 s on 4 vCPUs (AMD EPYC).", "r²SCAN single point, 8 runs: from 5 s (5 atoms, 400 k-points, light settings) to 14 s (10 atoms, 200 k-points, spin-polarised, light settings) on 4 vCPUs (Intel Xeon), summing to 66 s.", "r²SCAN single point (10 atoms, 256 k-points, spin-polarised, light settings): 5 s on 16 vCPUs (AMD EPYC).", "r²SCAN relaxation, 2 runs (5 atoms): 15 s (864 k-points, 6 steps) and 20 s (400 k-points, 12 steps) on 4 vCPUs (Intel Xeon).", "r²SCAN single point with band energies (5 atoms, 512 k-points, bands at 199 k-points): 10 s on 4 vCPUs (Intel Xeon).", "r²SCAN single point with density of states (5 atoms, 243 k-points, 1,944-point k-mesh for the density of states): 11 s on 4 vCPUs (Intel Xeon).", "r²SCAN+SOC single point with density of states (5 atoms, 243 k-points, 1,944-point k-mesh for the density of states): 12 s on 16 vCPUs (AMD EPYC).", "Together these used 13 vCPU-minutes."]}}